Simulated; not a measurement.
{"formula": "Ca2Ir2Ga3", "space_group": "C2/m", "property": "plasma frequency and Fermi velocity", "method": {"name": "r²SCAN", "program": "The DFT code and BoltzTraP2 26.3.1", "known_error": "In our tests on 28 metals, its plasma frequencies missed the measured ones by 13% in the median and were mostly too high, most of all in the magnets Fe and FeSn, at 1.7 and 2.6 times the measured."}, "notes": ["BoltzTraP2 interpolated the bands from 1102 irreducible k-points. The sums over the Fermi surface are at 300 K, without spin–orbit coupling. The plasma frequency is Drude's, unscreened. All electrons are taken to have one mean free path λ, which isn't calculated. Correlations that make electrons heavier are left out."], "structure": {"cell": {"a": 10.509, "b": 4.005, "c": 7.249, "beta": 116.36}, "sites": [["Ca", "4i", 0.3549, 0, 0.2308], ["Ir", "4i", 0.3747, 0, 0.7936], ["Ga", "2a", 0, 0, 0], ["Ga", "4i", 0.1489, 0, 0.4465]], "relaxed_in": "r²SCAN", "starting_structure": "a calculated one from the Alexandria database"}, "values": {"plasma_frequency_eV": 3.52, "rms_fermi_velocity_1e5_m_per_s": 4.83, "resistivity_times_mean_free_path_1e-16_ohm_m2": 20.6, "lowest_plasma_frequency_eV": 2.63, "highest_plasma_frequency_eV": 4.32, "resistivity_times_mean_free_path_along_best_axis_1e-16_ohm_m2": 14.6, "resistivity_times_mean_free_path_along_worst_axis_1e-16_ohm_m2": 35.0}, "ground_state": {"method": "r²SCAN", "program": "dft", "energy_above_hull_meV_per_atom": 12, "magnetic_order": "none"}, "notes_on_the_results": {"notes": ["The plasma frequency is 4.32 eV along b, 3.42 at 9° from the normal to the ab plane and 2.63 at 9° from a, with a root mean square of 3.52. On their own k-mesh, these sums have 0.40 states per eV and atom at the Fermi level.", "The resistivity times λ is 14.6 × 10⁻¹⁶ Ω m² along b, 20.7 at 12° from the normal to the ab plane and 35.0 at 12° from a, with a harmonic mean of 20.6."]}, "run_times": {"this_property": ["r²SCAN single point with band energies, 5 runs (7 atoms, 360 k-points): from 10 s (bands at 144 k-points) to 21 s (bands at 1,102 k-points) on 16 vCPUs (AMD EPYC), summing to 78 s.", "BoltzTraP2, band interpolation and Boltzmann transport, 3 runs (7 atoms, 4 bands): from 4 s (144 irreducible k-points) to 8 s (1,102 irreducible k-points) on 4 vCPUs (AMD EPYC), summing to 17 s.", "Together these used 22 vCPU-minutes."]}}